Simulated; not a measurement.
{"formula": "Fr2Tl3F5", "space_group": "C2/m", "property": "refractive index and optical absorption", "method": {"name": "r²SCAN by independent particles, moved to HSE06's gap, without excitons, local fields, phonons or spin–orbit coupling", "program": "dft", "known_error": "In our tests on 54 crystals with direct gaps over 1.2 eV, it missed the refractive index measured below the gap by 3% on average, while Abbe numbers were about a quarter too high, and absorption near the edge was often only half the measured."}, "notes": ["If p, d or f levels of Tl form a band edge, spin–orbit coupling mixes them, which can shrink the spread between polarisations.", "The onsets share the error of HSE06's gap. In our tests on ten halides of Tl or Pb, HSE06 without spin–orbit coupling missed the measured gap by 0.3 eV on average, either way.", "In our tests on five halides of Tl or Pb, HSE06's gap with the coupling was 0.4 to 1.0 eV narrower than the measured one.", "Coordinates of k are in the reciprocal axes of the conventional cell.", "The remaining notes are on the crystal's structure and ground state.", "Nearly all the compounds of Fr from which the hull is built are copies of like elements' compounds, so a missing competing phase is likelier than usual.", "Without spin–orbit coupling, the gap in r²SCAN of a halide of Tl or Pb is typically about 10% too narrow.", "With spin–orbit coupling a gap in r²SCAN is usually too narrow, so it needn't be nearer the real one than the gap without."], "caution": "Some of these results are doubtful; see the notes after them.", "structure": {"cell": {"a": 14.37, "b": 4.094, "c": 10.365, "beta": 125.42}, "sites": [["Fr", "4i", 0.1737, 0, 0.7674], ["Tl", "2a", 0, 0, 0], ["Tl", "4i", 0.3873, 0, 0.6287], ["F", "2d", 0, 0.5, 0.5], ["F", "4i", 0.1951, 0, 0.3009], ["F", "4i", 0.4135, 0, 0.0925]], "relaxed_in": "r²SCAN", "starting_structure": "a guess, made by putting other elements into another crystal's structure, with its cell estimated from like compounds, by learned potentials and a fit to DFT's volumes"}, "values": {"refractive_index_at_long_wavelengths": 1.84, "electronic_permittivity": 3.39, "refractive_index_at_589_nm": 1.9, "refractive_index_at_589_nm_by_polarisation": {"at 6° from a": 1.88, "nearly perpendicular to the ab plane": 1.9, "along b": 1.92}, "birefringence_at_long_wavelengths": 0.025, "birefringence_at_589_nm": 0.043, "abbe_number": 20, "onset_of_direct_absorption_at_1_per_μm_eV": 3.69, "onset_above_band_gap_eV": 0.0, "onset_of_direct_absorption_at_10_per_μm_eV": 4.24, "direct_absorption_at_589_nm_per_μm": 0, "efficiency_of_an_ideal_solar_cell_0.5_μm_thick_by_direct_absorption_percent": 0.6}, "ground_state": {"method": "r²SCAN", "program": "dft", "energy_above_hull_meV_per_atom": 43, "magnetic_order": "none"}, "notes_on_the_results": {"notes": ["Every transition is moved up by 0.64 eV, which makes the least direct gap 3.69 eV, as in HSE06. That is also its band gap.", "The transition across r²SCAN's least direct gap, at the zone-boundary point k = (0.5, 0.5, 0), is allowed: its Kane energy 2|p|²/m is 1.86 eV, as a mean over polarisations.", "Some polarisation reaches 1 per μm at 3.69 eV, and at 4.21 eV all of them do, a spread of 0.52 eV. The first polarisation lies along b and the last at 13° from a, 90° apart.", "Up to 11 eV, the mean ε₂, smoothed by 0.1 eV, has peaks of 3.2 at 5.4 eV, 2.8 at 7.0 eV, 2.6 at 8.5 eV and 2.3 at 10.0 eV.", "Spin–orbit coupling, which is left out, narrows the least direct gap by 0.16 eV, and may move the onsets by as much."]}, "run_times": {"this_property": ["HSE06 single point with band energies (10 atoms, 24 k-points, bands at 1 k-point): 21 s on 16 vCPUs (Intel Xeon).", "r²SCAN single point with independent-particle optics, 2 runs (10 atoms, 81 k-points): 29 s (1 k-point for the optics, 21 empty bands) and 17 min (46 empty bands, k·p interpolation between the k-points) on 4 vCPUs (Intel Xeon).", "Together these used 75 vCPU-minutes."]}}